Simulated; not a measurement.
{"formula": "ZrSe2", "space_group": "P-3m1", "property": "the optical frequencies, with the atoms that move in each", "method": {"name": "lattice dynamics at Γ, starting from the crystal as relaxed in revPBE", "program": "our DFT code", "run_in": "revPBE", "as_run": ["Our DFT code calculated the vibrations at Γ by perturbation theory in revPBE, for the relaxed crystal."], "in_general": "The harmonic frequencies at the zone centre of the primitive cell are calculated in the ground state's own method and magnetic order, for a metal or an insulator. They leave out the longitudinal shift, anharmonicity and the rest of the zone, so they can't show that a crystal is stable. Against 15 or more crystals' measurements, r²SCAN's and HSE06's highest frequency was typically 2 or 3% off, more if soft. Our DFT code gives the force constants, or VASP the forces on displaced atoms, from which our own scripts take them. The scripts impose the crystal's symmetry and the acoustic sum rule, and find the modes."}, "notes": ["Our DFT code calculated the vibrations at Γ by perturbation theory in revPBE, for the relaxed crystal."], "caution": "Some of these results are doubtful; see the notes after them.", "values": {"lowest_optical_vibration_at_Γ_in_cm⁻¹": 89, "highest_vibration_at_Γ_without_the_longitudinal_shift_in_cm⁻¹": 242}, "structure": {"cell": {"a": 3.828, "c": 9.027}, "sites": [["Zr", "1a", 0, 0, 0], ["Se", "2d", "1/3", "2/3", 0.1754]], "relaxed_in": "revPBE", "starting_structure": "a calculated one from the Materials Project"}, "notes_on_the_results": {"notes": ["Optical vibrations at Γ in cm⁻¹, each with the element that has the largest share of its kinetic energy: 89 (×2, 63% Zr), 137 (×2, 100% Se), 181 (100% Se), 242 (63% Zr). In a polar crystal these are the transverse frequencies.", "Each element's frequency in cm⁻¹, if one of its atoms moved in every primitive cell, all in step, with the other atoms held, as a root mean square over sites and directions: Zr 125 and Se 127. That leaves out the forces between an atom and its own copies, the nearest 3.8 Å away, so an atom that moved alone could be far faster. The root mean square of all the frequencies at Γ, with the three acoustic ones as zero, is 127 cm⁻¹."], "on_the_method": {"caveats": ["Its layers, chains or molecules are all but unbound in this functional, so its volume probably depends on where the relaxation stopped."]}}, "run_times": {"this_calculation": ["Our DFT code, revPBE DFPT Γ-point phonons with their ground state (3 atoms, 243 k-points): 9 s on 4 vCPUs (AMD EPYC)."]}}